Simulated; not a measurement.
{"formula": "Ba7BiTe5", "space_group": "Cmcm", "property": "electric field gradients and quadrupole couplings", "method": {"name": "r²SCAN+rVV10", "program": "dft", "known_error": "In our tests on 74 crystals, none a known magnet or with a U, 83 quadrupole couplings lay typically 10% from the measured ones, but small ones can be far off, and in four salts with nearly degenerate d orbitals Fe's Mössbauer splittings were mostly 1.6 to 3 times too large."}, "notes": ["The gradients are for atoms at rest. Vzz is the tensor's principal value of largest size. A coupling is the size of eQVzz/h, for the isotope's tabulated quadrupole moment Q (Stone, IAEA, INDC(NDS)-0833, 2021, and for Bi arXiv:2503.19488). A site's number counts its element's sites in the structure's order. The gradients are calculated with harder PAW data than usual, which can change the gradients at elements other than Bi by about a tenth.", "Spin–orbit coupling is left out, which can move the gradients at and beside Bi and Te. In our tests it moved some heavy elements' by next to nothing, and Bi's in Bi₂Se₃ by over half.", "The gradients are those of the magnetic state, whose order, uneven filling of the orbitals or slight distortion can give a site a gradient or an asymmetry that the structure's symmetry forbids. Where it makes a site's atoms differ, the largest is given. An NQR line leaves out the hyperfine field of that order, which would split it.", "The remaining notes are on the crystal's structure and ground state.", "r²SCAN+rVV10 can give a metal moments that are too large, or that the real one lacks, and can choose the wrong order."], "caution": "Some of these results are doubtful; see the notes after them.", "values": {"sites": {"Ba1": {"Vzz_1e21_V_per_m2": -0.42, "asymmetry": 0.88, "isotope": "137Ba", "quadrupole_coupling_size_MHz": 2.39, "highest_NQR_line_MHz": 1.34}, "Ba2": {"Vzz_1e21_V_per_m2": 7.32, "asymmetry": 0.09, "isotope": "137Ba", "quadrupole_coupling_size_MHz": 41.8, "highest_NQR_line_MHz": 20.9}, "Ba3": {"Vzz_1e21_V_per_m2": 5.73, "asymmetry": 0.34, "isotope": "137Ba", "quadrupole_coupling_size_MHz": 32.7, "highest_NQR_line_MHz": 16.7}, "Ba4": {"Vzz_1e21_V_per_m2": -0.82, "asymmetry": 0.64, "isotope": "137Ba", "quadrupole_coupling_size_MHz": 4.66, "highest_NQR_line_MHz": 2.48}, "Bi": {"Vzz_1e21_V_per_m2": -27.2, "asymmetry": 0.87, "Vzz_axis": "along a", "isotope": "209Bi", "quadrupole_coupling_size_MHz": 277, "highest_NQR_line_MHz": 43.3}, "Te1": {"Vzz_1e21_V_per_m2": 2.64, "asymmetry": 0.02}, "Te2": {"Vzz_1e21_V_per_m2": -2.28, "asymmetry": 0.59}, "Te3": {"Vzz_1e21_V_per_m2": -1.73, "asymmetry": 0.36}}}, "structure": {"cell": {"a": 4.962, "b": 16.176, "c": 29.049}, "sites": [["Ba", "4c", 0, 0.4565, 0.25], ["Ba", "8f", 0, 0.0892, 0.6108], ["Ba", "8f", 0, 0.186, 0.1815], ["Ba", "8f", 0, 0.3631, 0.5356], ["Bi", "4c", 0, 0.7986, 0.25], ["Te", "4a", 0, 0, 0], ["Te", "8f", 0, 0.2743, 0.074], ["Te", "8f", 0, 0.4522, 0.6433]], "relaxed_in": "r²SCAN+rVV10", "starting_structure": "a calculated one from the Alexandria database"}, "ground_state": {"method": "r²SCAN+rVV10", "program": "dft", "energy_above_hull_meV_per_atom": 40, "magnetic_order": "ferromagnetic", "kind_of_order_is_decided_in_this_method": false}, "notes_on_the_results": {"notes": ["By Löwdin's projections, Bi's p orbital along the axis of Vzz holds 1.36 electrons, and the two across it 1.33 each on average. These counts move charge from anions to cations, so they compare only between sites with like neighbours, and to about 0.03 electron. In our tests an imbalance of under 0.2 electron followed the gradient poorly.", "At Ba1, Ba2, Ba3, Ba4, Te1, Te2 and Te3, a coarser mesh of k-points may change the gradient by up to a quarter, or by 0.04 × 10²¹ V/m² where it is small.", "Where the asymmetry is near 1, Vzz's sign and axis say little.", "The remaining notes are on the crystal's structure and ground state.", "The magnetic order is undecided, since a rougher run with opposed spins, which are slight within the atomic spheres, ended near or below parallel spins and wasn't followed up.", "The ground state's bands, in r²SCAN+rVV10, touch or overlap only slightly, and that functional can close a real gap."]}, "run_times": {"this_property": ["r²SCAN+rVV10 single point with electric field gradients (26 atoms, 96 k-points, spin-polarised, 800 eV cutoff): 5.8 min on 32 vCPUs (Intel Xeon).", "r²SCAN+rVV10 single point with electric field gradients (26 atoms, 48 k-points, spin-polarised, 800 eV cutoff): 12 min on 16 vCPUs (AMD EPYC).", "r²SCAN+rVV10 single point (26 atoms, 80 k-points, spin-polarised): 3.6 min on 16 vCPUs (Intel Xeon).", "Together these used 7.3 vCPU-hours."]}}